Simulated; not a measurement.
{"formula": "WAl3", "space_group": "C2/m", "property": "electric field gradients and quadrupole couplings", "method": {"name": "r²SCAN", "program": "dft", "known_error": "In our tests on 74 crystals, 83 quadrupole couplings of various elements lay typically 10% from the measured ones, and within 25% four times in five, though small ones can be far off."}, "notes": ["The gradients are for atoms at rest. Vzz is the tensor's principal value of largest size. A coupling is the size of eQVzz/h, for the isotope's tabulated quadrupole moment Q (Stone, IAEA, INDC(NDS)-0833, 2021). A site's number counts its element's sites in the structure's order.", "Spin–orbit coupling is left out, which can move the gradients at and beside W. In our tests it moved some heavy elements' by next to nothing, and Bi's in Bi₂Se₃ by over half.", "We haven't compared a gradient at W1 and W2 with measurement, so the known error doesn't cover it."], "caution": "Some of these results are doubtful; see the notes after them.", "structure": {"cell": {"a": 16.342, "b": 3.61, "c": 8.299, "beta": 102.08}, "sites": [["W", "4i", 0.0734, 0, 0.1779], ["W", "4i", 0.3063, 0, 0.2727], ["Al", "4i", 0.0642, 0, 0.6769], ["Al", "4i", 0.1876, 0, 0.9705], ["Al", "4i", 0.189, 0, 0.4788], ["Al", "4i", 0.3117, 0, 0.7807], ["Al", "4i", 0.433, 0, 0.5788], ["Al", "4i", 0.4397, 0, 0.0852]], "relaxed_in": "r²SCAN", "starting_structure": "a guess, made by putting other elements into another crystal's structure, and relaxing or resizing it with learned potentials"}, "values": {"sites": {"W1": {"Vzz_1e21_V_per_m2": -15.7, "asymmetry": 0.7}, "W2": {"Vzz_1e21_V_per_m2": -24.0, "asymmetry": 0.73}, "Al1": {"Vzz_1e21_V_per_m2": 2.97, "asymmetry": 0.96, "Vzz_axis": "at 46° to its shortest bond (to Al)", "isotope": "27Al", "quadrupole_coupling_size_MHz": 10.5, "highest_NQR_line_MHz": 2.8}, "Al2": {"Vzz_1e21_V_per_m2": -1.49, "asymmetry": 0.15, "Vzz_axis": "at 83° to its shortest bond (to Al)", "isotope": "27Al", "quadrupole_coupling_size_MHz": 5.3, "highest_NQR_line_MHz": 1.58}, "Al3": {"Vzz_1e21_V_per_m2": -1.4, "asymmetry": 0.24, "Vzz_axis": "at 82° to its shortest bond (to Al)", "isotope": "27Al", "quadrupole_coupling_size_MHz": 4.96, "highest_NQR_line_MHz": 1.47}, "Al4": {"Vzz_1e21_V_per_m2": 4.74, "asymmetry": 0.02, "Vzz_axis": "along c", "isotope": "27Al", "quadrupole_coupling_size_MHz": 16.8, "highest_NQR_line_MHz": 5.04}, "Al5": {"Vzz_1e21_V_per_m2": -1.12, "asymmetry": 0.64, "Vzz_axis": "at 87° to its shortest bond (to Al)", "isotope": "27Al", "quadrupole_coupling_size_MHz": 3.96, "highest_NQR_line_MHz": 1.11}, "Al6": {"Vzz_1e21_V_per_m2": -0.69, "asymmetry": 0.31, "Vzz_axis": "along its bonds to Al and W", "isotope": "27Al", "quadrupole_coupling_size_MHz": 2.43, "highest_NQR_line_MHz": 0.717}}}, "ground_state": {"method": "r²SCAN", "program": "dft", "energy_above_hull_meV_per_atom": 0, "magnetic_order": "none"}, "notes_on_the_results": {"notes": ["By Löwdin's projections, Al1's p orbital along the axis of Vzz holds 0.59 electrons, and the two across it 0.75 each on average; Al2's p orbital along the axis of Vzz holds 0.81 electrons, and the two across it 0.71 each on average; Al4's p orbital along the axis of Vzz holds 0.54 electrons, and the two across it 0.76 each on average. These counts move charge from anions to cations, so they compare only between sites with like neighbours, and to about 0.03 electron. In our tests such counts followed large changes of a gradient, but not always those of about 10%.", "At W1 and W2, a coarser mesh of k-points may change the gradient by up to a quarter, or by 0.04 × 10²¹ V/m² where it is small.", "Where the asymmetry is near 1, Vzz's sign and axis say little.", "The remaining notes are on the crystal's structure and ground state.", "The ground state's bands, in r²SCAN, touch or overlap only slightly, and that functional can close a real gap."]}, "run_times": {"this_property": ["r²SCAN single point with electric field gradients, 2 runs (16 atoms): 8 s (450 k-points) and 25 s (864 k-points) on 16 vCPUs (AMD EPYC).", "r²SCAN single point (16 atoms, 450 k-points): 13 s on 16 vCPUs (AMD EPYC).", "Together these used 12 vCPU-minutes."]}}